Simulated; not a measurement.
{"formula": "Mg5Ni4Cu", "space_group": "P4/mmm", "property": "magnetic ground state among collinear orders", "method": {"name": "r²SCAN", "program": "dft", "known_error": "On metals of V to Ni other than oxides and halides in our tests, it told rightly whether a magnet has a net moment or is an antiferromagnet in 82 of 96, made strong magnets' net moments 14% too large on average, and gave moments to 13 of 22 that have no magnetic order. Its competing phases and elements may have used any of our builds. Put on one zero, their energies agreed within 0.13 meV per atom in nine of ten, but about one magnetic run in fifty ended in another state."}, "notes": ["The moments are spins alone, and a site's is that within a sphere whose radius is about 0.4 of its atom's shortest bond.", "A label such as Ni1 counts that element's sites, in the structure's order.", "Plain r²SCAN's moments in the antiferromagnetic metals that we tested were about right where the measured ones are large, but 1 to 2 μB too high where those are about 2 μB or less. Plain r²SCAN also gives moments, small or large, to many metals that have no magnetic order."], "caution": "Some of these results are doubtful; see the notes after them.", "values": {"magnetic_order": "antiferromagnetic", "kind_of_order_is_decided_in_this_method": false, "net_moment_μB_per_formula_unit": 0.0, "site_moments_μB": {"Ni1": [0.17, -0.17], "Ni2": [0.23, -0.23]}, "list_of_orders": [{"order": "the ground state's order (spins opposed in none of the Ni1–Ni1 pairs at 3.03 Å, none of the Ni1–Ni2 pairs at 3.05 Å and all of the Ni2–Ni2 pairs at 6.43 Å)", "energy_meV_per_magnetic_atom": -1.4}, {"order": "spins opposed in all of the Ni1–Ni1 pairs at 3.03 Å, none of the Ni1–Ni2 pairs at 3.05 Å and all of the Ni2–Ni2 pairs at 6.43 Å", "energy_meV_per_magnetic_atom": -0.8}, {"order": "spins opposed in none of the Ni1–Ni1 pairs at 3.03 Å, all of the Ni1–Ni2 pairs at 3.05 Å and none of the Ni2–Ni2 pairs at 6.43 Å", "energy_meV_per_magnetic_atom": -0.6}, {"order": "parallel spins (0.2 μB on only half of the Ni)", "energy_meV_per_magnetic_atom": 0}]}, "structure": {"cell": {"a": 2.999, "c": 15.557}, "sites": [["Mg", "1a", 0, 0, 0], ["Mg", "2g", 0, 0, 0.196], ["Mg", "2g", 0, 0, 0.3932], ["Ni", "2h", 0.5, 0.5, 0.0974], ["Ni", "2h", 0.5, 0.5, 0.2934], ["Cu", "1d", 0.5, 0.5, 0.5]], "relaxed_in": "r²SCAN", "starting_structure": "a calculated one from the Alexandria database"}, "ground_state": {"method": "r²SCAN", "program": "dft", "energy_above_hull_meV_per_atom": 60}, "notes_on_the_results": {"notes": ["By their coarse meshes of k-points, the list's energies can be several meV off.", "The magnetic order is undecided, since the lowest states are too close to rank with confidence. One of them has a net moment of 0.4 μB per formula unit, and the values are for another. Spins are parallel out to 6.08 Å, and opposed in all of the Ni2–Ni2 pairs at 6.43 Å and in none at 6.71 Å. DFT often gives a metal weak moments that the real one lacks, so this one's may not be real.", "This is the lowest state found from 14 collinear starts. The list's distances and energies, per Ni, are from rougher runs with fewer k-points, on the structure relaxed from parallel spins. With the full k-points, and relaxed only where that promised a gain, this state lies 0.7 meV per Ni below parallel spins. Relaxing this order promised next to no gain, so its structure is the one to which the parallel start relaxed. The list leaves out further states, from −0.2 up."]}}